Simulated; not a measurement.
{"formula": "Pd14CuGa", "space_group": "Amm2", "property": "relaxed structure and formation energy", "method": {"name": "r²SCAN", "program": "dft", "known_error": "On alloys and other crystals with few anions or none in our tests, it missed measured formation enthalpies by 0.05 eV per atom and volumes by 1.5% on average. Its competing phases and elements may have used any of our builds. Put on one zero, their energies agreed within 0.13 meV per atom in nine of ten, but about one magnetic run in fifty ended in another state."}, "notes": ["A learned potential took the relaxation's first steps, and DFT finished it. No distortion of lower symmetry was looked for, except any that an order of spins or orbitals brings, so the crystal may be unstable against one.", "The hull is built from a list of measured and predicted phases of these elements, in the same method. Most of those were relaxed by a learned potential and then loosely by DFT, which in a few left the potential's cell as it was.", "In our tests the cohesive energies of 22 transition metals missed by 0.4 eV per atom on average, and a compound carries its elements' errors in proportion.", "The states at the Fermi level are averaged over about 0.1 eV.", "A label such as Pd1 counts that element's sites, in the structure's order.", "The formation energy is relative to fcc Pd (ferromagnetic in r²SCAN, unlike the real metal; the moments lower that metal by about 10 meV per Pd atom), fcc Cu and α-Ga.", "Our list of phases has no other structure of this formula, so none was compared."], "caution": "Some of these results are doubtful; see the notes after them.", "structure": {"cell": {"a": 8.978, "b": 5.541, "c": 9.455}, "sites": [["Pd", "2a", 0, 0, 0.0004], ["Pd", "2a", 0, 0, 0.5], ["Pd", "4c", 0.2508, 0, 0.1711], ["Pd", "4c", 0.2509, 0, 0.6702], ["Pd", "4d", 0, 0.25, 0.2519], ["Pd", "4e", 0.5, 0.2502, 0.5978], ["Pd", "8f", 0.2614, 0.249, 0.9182], ["Cu", "2b", 0.5, 0, 0.3423], ["Ga", "2b", 0.5, 0, 0.8428]], "relaxed_in": "r²SCAN", "before_relaxation": {"source": "a calculated one from the Alexandria database", "space_group": "Amm2", "cell": {"a": 9.093, "b": 5.601, "c": 9.556}, "sites": [["Pd", "2a", 0, 0, 0], ["Pd", "2a", 0, 0, 0.4996], ["Pd", "4c", 0.2511, 0, 0.1713], ["Pd", "4c", 0.251, 0, 0.6705], ["Pd", "4d", 0, 0.2499, 0.2512], ["Pd", "4e", 0.5, 0.2499, 0.5971], ["Pd", "8f", 0.2604, 0.249, 0.9185], ["Cu", "2b", 0.5, 0, 0.3425], ["Ga", "2b", 0.5, 0, 0.8431]]}}, "values": {"formation_energy_eV_per_atom": -0.118, "energy_above_hull_meV_per_atom": 31, "cohesive_energy_eV_per_atom": 4.13, "band_gap_eV": 0.0, "states_at_fermi_level_per_eV_per_atom": 1.09, "unenhanced_sommerfeld_coefficient_mJ_per_K2_per_mol_of_atoms": 2.58, "density_g_per_cm3": 11.46, "volume_Å3_per_atom": 14.7, "magnetic_order": "ferromagnetic", "kind_of_order_is_decided_in_this_method": false, "net_moment_μB_per_formula_unit": 3.44, "dimensions_of_bonding": 3, "is_polar": true, "nearest_neighbours_Å": {"Pd–Cu": 2.65, "Pd–Ga": 2.65, "Pd–Pd": 2.72}, "neighbours": {"Pd1, Pd2 and Pd5": "12 Pd at 2.72 to 2.84 Å [anticuboctahedron]", "Pd3": "11 Pd at 2.72 to 2.77 Å and 1 Cu at 2.76 Å [cuboctahedron]", "Pd4": "11 Pd (4 at 2.72, 4 at 2.76 and 3 at 2.77 Å) and 1 Ga at 2.77 Å [cuboctahedron]", "Pd6": "2 Cu at 2.69 and 2.79 Å, 2 Ga at 2.70 and 2.78 Å and 8 Pd (4 at 2.72, 2 at 2.73 and 2 at 2.77 Å) [anticuboctahedron]", "Pd7": "1 Ga at 2.65 Å, 1 Cu at 2.65 Å and 10 Pd at 2.72 to 2.84 Å [cuboctahedron]", "Cu": "10 Pd at 2.65 to 2.79 Å and 2 Ga at 2.77 Å [anticuboctahedron]", "Ga": "10 Pd at 2.65 to 2.78 Å and 2 Cu at 2.77 Å [anticuboctahedron]"}, "lowest_mixture_of_other_formulas": [{"formula": "Pd", "share_of_atoms": 0.531}, {"formula": "Pd6Cu2Ga", "space_group": "Fmmm", "share_of_atoms": 0.281, "formation_energy_eV_per_atom": -0.297, "structure_is_from": "Alexandria"}, {"formula": "Pd5Ga", "space_group": "Pnma", "share_of_atoms": 0.188, "formation_energy_eV_per_atom": -0.351, "structure_is_by_analogy": true}], "energy_above_that_mixture_meV_per_atom": 31}, "notes_on_the_results": {"notes": ["The relaxed crystal is itself among the listed phases, one from Alexandria.", "The magnetic order is undecided, since the lowest states are too close to rank with confidence. DFT often gives a metal weak moments that the real one lacks, so this one's may not be real."]}, "run_times": {"relaxation_and_ground_state": ["The learned potential PET-MAD, first guess at the structure, which DFT may not use (16 atoms): 17 s on 4 vCPUs (AMD EPYC).", "r²SCAN single point, 2 runs (16 atoms): 29 s (180 k-points, light settings) and 36 s (48 k-points, spin-polarised) on 4 vCPUs (AMD EPYC).", "r²SCAN single point, 54 runs: from 15 s (16 atoms, 180 k-points, spin-polarised, light settings) to 3.2 min (32 atoms, 480 k-points, spin-polarised) on 16 vCPUs, summing to 35 min.", "r²SCAN relaxation (16 atoms, 180 k-points, spin-polarised, 5 steps): 35 s on 16 vCPUs (AMD EPYC).", "r²SCAN single point, 13 runs (spin-polarised, light settings): from 75 s (16 atoms, 180 k-points) to 7.3 min (32 atoms, 90 k-points) on 16 vCPUs, summing to 39 min.", "r²SCAN single point with band energies (16 atoms, 960 k-points, bands at 188 k-points, spin-polarised): 2.3 min on 16 vCPUs (Intel Xeon).", "Together these used 21 vCPU-hours."]}}